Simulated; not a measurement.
{"formula": "LaNi3Au2", "space_group": "P6/mmm", "property": "relaxed structure and formation energy", "method": {"name": "r²SCAN", "program": "our DFT code", "known_error": "On magnetic metals in our tests, it missed measured formation enthalpies by 0.08 eV per atom and volumes by 2% on average. Its competing phases and elements may have used any of our builds. Put on one zero, their energies agreed within 0.13 meV per atom in nine of ten, but about one magnetic run in fifty ended in another state."}, "notes": ["A learned potential took the relaxation's first steps, and DFT finished it. No distortion of lower symmetry was looked for, except any that an order of spins or orbitals brings, so the crystal may be unstable against one.", "The values with spin–orbit coupling rest on a further run, with no atom moved and the spins started along c. All the others leave it out. In our tests on six compounds, our DFT code and VASP differed by 0.01 eV per atom on average in the coupling's effect on the formation energy.", "The hull is built from a list of measured and predicted phases of these elements, in the same method. Most of those were relaxed by a learned potential and then loosely by DFT, which in a few left the potential's cell as it was.", "In our tests the cohesive energies of 22 transition metals missed by 0.4 eV per atom on average, and a compound carries its elements' errors in proportion.", "The states at the Fermi level are averaged over about 0.1 eV.", "The formation energy is relative to double hcp La, ferromagnetic fcc Ni and fcc Au.", "Our list of phases has no other structure of this formula, so none was compared."], "caution": "Some of these results are doubtful; see the notes after them.", "values": {"formation_energy_eV_per_atom": -0.33, "energy_above_hull_meV_per_atom": 112, "cohesive_energy_eV_per_atom": 4.45, "band_gap_eV": 0.0, "states_at_fermi_level_per_eV_per_atom": 0.72, "unenhanced_sommerfeld_coefficient_mJ_per_K2_per_mol_of_atoms": 1.7, "density_g_per_cm3": 11.62, "volume_Å3_per_atom": 16.89, "magnetic_order": "ferromagnetic", "kind_of_order_is_decided_in_this_method": false, "net_moment_μB_per_formula_unit": 0.23, "formation_energy_with_spin_orbit_eV_per_atom": -0.352, "band_gap_with_spin_orbit_eV": 0.0, "dimensions_of_bonding": 3, "is_polar": false, "nearest_neighbours_Å": {"Ni–Au": 2.59, "La–Au": 3.05}, "neighbours": {"La": "6 Au at 3.05 Å and 12 Ni at 3.37 Å", "Ni": "4 Au at 2.59 Å, 4 Ni at 2.64 Å and 4 La at 3.37 Å [icosahedron]", "Au": "6 Ni at 2.59 Å, 3 La at 3.05 Å and 3 Au at 3.05 Å"}, "lowest_mixture_of_other_formulas": [{"formula": "LaAu2", "space_group": "P6/mmm", "share_of_atoms": 0.5, "formation_energy_eV_per_atom": -0.885, "structure_is_by_analogy": true}, {"formula": "Ni", "share_of_atoms": 0.5}], "energy_above_that_mixture_meV_per_atom": 112}, "structure": {"cell": {"a": 5.285, "c": 4.188}, "sites": [["La", "1a", 0, 0, 0], ["Ni", "3g", 0.5, 0, 0.5], ["Au", "2c", "1/3", "2/3", 0]], "relaxed_in": "r²SCAN", "before_relaxation": {"source": "a calculated one from the Alexandria database", "space_group": "P6/mmm", "cell": {"a": 5.324, "c": 4.248}, "sites": [["La", "1a", 0, 0, 0], ["Ni", "3g", 0.5, 0, 0.5], ["Au", "2c", "1/3", "2/3", 0]]}}, "notes_on_the_results": {"notes": ["The relaxed crystal is itself among the listed phases, one built by analogy with a form of LaNi₃Cu₂.", "The magnetic order is undecided, since the lowest states are too close to rank with confidence. DFT often gives a metal weak moments that the real one lacks, so this one's may not be real.", "Its states at the Fermi level have no value with spin–orbit coupling, since the ground state and the further runs with it and without it don't all have the same net moment, which may or may not be the coupling's doing."]}, "run_times": {"relaxation_and_ground_state": ["The learned potential PET-OMat, first guess at the structure, which DFT may not use (6 atoms): 9 s on 4 vCPUs (Intel Xeon).", "Our DFT code, r²SCAN single point, 11 runs: from 5 s (6 atoms, 441 k-points, light settings) to 44 s (12 atoms, 245 k-points, spin-polarised, light settings) on 4 vCPUs (AMD EPYC), summing to 3.0 min.", "Our DFT code, r²SCAN single point, 3 runs (12 atoms, spin-polarised, light settings): from 30 s (245 k-points) to 49 s (216 k-points) on 16 vCPUs (AMD EPYC), summing to 1.9 min.", "Our DFT code, r²SCAN relaxation, 2 runs (6 atoms, 441 k-points, spin-polarised, 5 steps): 20 to 21 s each on 4 vCPUs (AMD EPYC).", "Our DFT code, r²SCAN single point with band energies (6 atoms, 1,200 k-points, bands at 192 k-points, spin-polarised): 15 s on 16 vCPUs (AMD EPYC).", "Our DFT code, r²SCAN single point with density of states, 2 runs (6 atoms, 252 k-points, 2,016-point k-mesh for the density of states, spin-polarised): 20 to 22 s each on 4 vCPUs (AMD EPYC).", "Our DFT code, r²SCAN+SOC single point with density of states (6 atoms, 252 k-points, 2,016-point k-mesh for the density of states): 21 s on 16 vCPUs (AMD EPYC).", "Together these used 58 vCPU-minutes."]}}